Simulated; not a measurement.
{"formula": "K3ZnBr5", "space_group": "I4/mcm", "property": "electric field gradients and quadrupole couplings", "method": {"name": "r²SCAN+rVV10", "program": "dft", "known_error": "In our tests on 74 crystals, 83 quadrupole couplings of various elements lay typically 10% from the measured ones, and within 25% four times in five, though small ones can be far off."}, "notes": ["The gradients are for atoms at rest. Vzz is the tensor's principal value of largest size. A coupling is the size of eQVzz/h, for the isotope's tabulated quadrupole moment Q (Stone, IAEA, INDC(NDS)-0833, 2021). A site's number counts its element's sites in the structure's order.", "The remaining notes are on the crystal's structure and ground state.", "The gap of a halide in r²SCAN+rVV10 is typically 25 to 35% too narrow, by our tests."], "structure": {"cell": {"a": 8.735, "c": 14.628}, "sites": [["K", "4a", 0, 0, 0.25], ["K", "8h", 0.1555, 0.6555, 0], ["Zn", "4b", 0, 0.5, 0.25], ["Br", "4c", 0, 0, 0], ["Br", "16l", 0.1523, 0.6523, 0.351]], "relaxed_in": "r²SCAN+rVV10", "starting_structure": "a calculated one from the Alexandria database"}, "values": {"sites": {"K1": {"Vzz_1e21_V_per_m2": -0.58, "asymmetry": 0.0, "isotope": "39K", "quadrupole_coupling_size_MHz": 0.843, "highest_NQR_line_MHz": 0.421}, "K2": {"Vzz_1e21_V_per_m2": -1.6, "asymmetry": 0.1, "isotope": "39K", "quadrupole_coupling_size_MHz": 2.33, "highest_NQR_line_MHz": 1.17}, "Zn": {"Vzz_1e21_V_per_m2": -1.2, "asymmetry": 0.0, "isotope": "67Zn", "quadrupole_coupling_size_MHz": 3.53, "highest_NQR_line_MHz": 1.06}, "Br1": {"Vzz_1e21_V_per_m2": 0.62, "asymmetry": 0.0, "Vzz_axis": "along c (towards a neighbouring K)", "isotope": "79Br", "quadrupole_coupling_size_MHz": 4.62, "highest_NQR_line_MHz": 2.31}, "Br2": {"Vzz_1e21_V_per_m2": 20.9, "asymmetry": 0.02, "Vzz_axis": "towards a neighbouring Zn", "isotope": "79Br", "quadrupole_coupling_size_MHz": 156, "highest_NQR_line_MHz": 78.2}}}, "ground_state": {"method": "r²SCAN+rVV10", "program": "dft", "energy_above_hull_meV_per_atom": 7, "magnetic_order": "none"}, "notes_on_the_results": {"notes": ["By Löwdin's projections, Br1's p orbital along the axis of Vzz holds 1.94 electrons, and the two across it 1.93 each on average; Br2's p orbital along the axis of Vzz holds 1.80 electrons, and the two across it 1.95 each on average. These counts move charge from anions to cations, so they compare only between sites with like neighbours, and to about 0.03 electron. In our tests an imbalance of under 0.2 electron followed the gradient poorly."]}, "run_times": {"this_property": ["r²SCAN+rVV10 single point with electric field gradients (18 atoms, 75 k-points): 31 s on 4 vCPUs (Intel Xeon).", "r²SCAN+rVV10 single point (18 atoms, 75 k-points): 36 s on 4 vCPUs (Intel Xeon).", "Together these used 4.5 vCPU-minutes."]}}